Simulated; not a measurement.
{"formula": "TaOF3", "space_group": "P4_2/mnm", "property": "spin–orbit splittings at the band edges", "method": {"name": "r²SCAN with spin–orbit coupling", "program": "dft", "known_error": "In our tests on 11 semiconductors with no atom heavier than tellurium, r²SCAN's split-off energies were typically 5% under the measured ones (in Carrier and Wei, arXiv:cond-mat/0403409), while its gaps are usually too narrow, and its spin splittings have had only one test against measurement (Sakano et al., arXiv:1205.3005)."}, "notes": ["The bands, and so the gap, were made self-consistent with spin–orbit coupling, with no atom moved.", "The crystal has an inversion, which with time reversal keeps every level twofold, so no band's spins are split.", "Coordinates of k are in the reciprocal axes of the conventional cell.", "The remaining notes are on the crystal's structure and ground state.", "In a wide-gap oxide of Ti, V, Nb, Ta, Mo or W, the gap in r²SCAN+rVV10 is typically 0 to 15% below the measured edge of absorption, by our tests."], "caution": "The crystal's structure or ground state is in some doubt; see the notes after the results.", "structure": {"cell": {"a": 8.335, "c": 3.795}, "sites": [["Ta", "4f", 0.1456, 0.1456, 0], ["O", "4g", 0.374, 0.626, 0], ["F", "4g", 0.1035, 0.8965, 0], ["F", "8i", 0.1242, 0.3653, 0]], "relaxed_in": "r²SCAN+rVV10", "starting_structure": "a calculated one from the Open Quantum Materials Database"}, "values": {"r²SCAN_gap_without_the_coupling_eV": 4.57, "r²SCAN_gap_with_the_coupling_eV": 4.53, "valence_top_at": "near k = (0.48, 0.48, 0.11)", "conduction_bottom_at": "Γ", "valence_spin_splitting_meV": 0, "valence_spin_splitting_coefficient_α_eV_Å": 0, "conduction_spin_splitting_meV": 0, "conduction_spin_splitting_coefficient_α_eV_Å": 0}, "ground_state": {"method": "r²SCAN+rVV10", "program": "dft", "energy_above_hull_meV_per_atom": 72, "magnetic_order": "none"}, "notes_on_the_results": {"notes": ["Without the coupling, neither edge is a threefold level that lies clear of the other bands, so no split-off energy is given.", "The remaining notes are on the crystal's structure and ground state.", "The crystal lies 72 meV per atom above another structure of this formula, one from OQMD in space group Cmcm."]}, "run_times": {"this_property": ["r²SCAN single point, 2 runs (20 atoms): 7 s (32 k-points) and 15 s (160 k-points) on 4 vCPUs (AMD EPYC).", "r²SCAN single point with band energies, 3 runs (20 atoms, 32 k-points): from 9 s (bands at 26 k-points) to 15 s (bands at 34 k-points) on 4 vCPUs (AMD EPYC), summing to 36 s.", "r²SCAN+SOC single point with band energies (20 atoms, 32 k-points, with a search for the band edges over many further k-points): 12 s on 16 vCPUs (AMD EPYC).", "Together these used 7.1 vCPU-minutes."]}}